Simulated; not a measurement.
{"step": "Cu(CH3C(O)CHC(CH2)O)(acac)* → Cu(acac)* + CH3C(O)CHC(CH2)O*", "abbreviations": {"acac": "acetylacetonate, C5H7O2"}, "face": "Cu(111)", "about": "Part of a network of reactions for the thermal atomic layer deposition of Cu on itself. The slab was cut from the crystal at rev-vdW-DF2's lattice (a = 3.608 Å), and is 6.2 Å thick, with its lowest 50% of atoms held. In rev-vdW-DF2's tests of this slab with Cl, CO and an adatom, a finer k-mesh than the energies' moved an energy of adsorption by up to 0.02 eV (1.4%), a wider cell (where the site was the same) by 0.03 eV (2.2%), and more held layers by 0.04 eV (3.0%), where the percentages are of those energies' mean size.", "method": "Plane-wave PAW DFT in our DFT code. rev-vdW-DF2 made the structures and vibrations, from starts that learned potentials proposed, and r²SCAN+rVV10, optB88-vdW and RPBE are single points on those structures. optB88-vdW is close kin to rev-vdW-DF2, so their agreement shows little, and RPBE has no dispersion, so it binds large fragments too weakly. A star marks what is adsorbed. Each fragment is alone in its cell on a clean face, where a film that grows is crowded and rough. Energies are electronic, with no zero-point energy unless they say so. The slab is Cu100, with its lowest 50 atoms held, in a cell of 1.41 nm² by 25 Å, with a dipole correction. Its k-mesh is 2×2 shifted for structures and 3×3 shifted for energies, which are extrapolated from a Gaussian smearing of 0.2 eV. Each energy had a search for lower electronic states. rev-vdW-DF2's also tested for a magnet, and the other methods have spin only where it found one. Wavenumbers are with the slab held still, so by the reduced mass the stretch of a bond to one of its atoms is too low, by up to about half where that atom is much the lighter. Reactants and products are each at their lowest found, and apart, from runs that aren't among those timed here. Atoms count as bonded within 1.22 times the sum of their covalent radii plus 0.1 Å, and hollows of different stacking aren't told apart.", "search": "The learned potential PET-MAD began 32 scans, and refined the lowest, which it also tried at 24 other places. Another learned potential climbed from 32 copies of the lowest tops. DFT tried 3 of the lowest paths, and a lower one may exist. Moves between sites and conformers are taken to be faster than the step. One calculator jumped between all these structures, which is the likely cause of any warning on its trajectory's energy.", "known_errors": ["Against 15 barriers of small molecules on Ru, Rh, Ir and NiAl, derived from measurements (three are those of functionals that match molecular beams, one of them RPBE), the mean absolute error was 0.41 eV (46% of the mean size) in rev-vdW-DF2, 0.50 (55%) in r²SCAN+rVV10, 0.35 (39%) in optB88-vdW and 0.16 (18%) in RPBE. On average rev-vdW-DF2 put the 7 from the gas 0.56 eV (77%) too low, the 5 splittings on the surface 0.29 eV (31%) too low and the 3 recombinations 0.28 eV (22%) too high. In rev-vdW-DF2, 29 differences between them of over 0.2 eV (0.87 on average) were 58% off, and 86% had the right sign. So rev-vdW-DF2 missed our pass mark (0.2 eV and 25%, with differences under 50% off and 85% right in sign). RPBE met it. Trends between faces are barely tested. No measured case had a halogen, a precursor or a large ligand, or was on Mo or a silicide.", "In all 26 whole reactions that were checked against tabulated enthalpies (of metal halides, carbonyls and RuO₄), all four methods put the way from the gaseous precursor to the film too far uphill, by a mean 1.6 to 1.9 eV a molecule (47% to 57% of the mean size). Their spread doesn't show this error, and how it's shared among the steps is unknown.", "A random 162 steps were searched again on PET-MAD alone, about three times as hard and from another seed. In rev-vdW-DF2 its top was over 0.1 eV lower (about 14% of a typical barrier) in 24, and that much higher in 11. Only 10 of the lower ones were converged saddles that lead to the products, and those were at most 0.5 eV lower.", "As a test of the program alone, VASP made r²SCAN+rVV10 single points on the same structures for 1099 steps of smaller fragments without spin. Its barriers differed from our DFT code's by a mean 0.004 eV (0.6% of their mean size), and by at most 0.03."], "outcome": "The top is a saddle that was converged on DFT's forces, with a negative curvature along its mode. DFT relaxations from its two sides gave the structures before and after it. Those could stop at 0.05 eV/Å, so either may be a shelf and no true minimum.", "top_above_the_reactants_eV": {"rev-vdW-DF2": 0.47, "r²SCAN+rVV10": 0.5, "optB88-vdW": 0.49, "RPBE": 0.51, "range": "0.04 eV, 8% of their mean size (0.03 eV without RPBE)"}, "reaction_energy_eV": {"rev-vdW-DF2": 0.23, "r²SCAN+rVV10": 0.26, "optB88-vdW": 0.31, "RPBE": -0.19, "range": "0.50 eV, 202% of their mean size (0.08 eV without RPBE)", "signs": "differ, but only by RPBE's"}, "rates": {"about": "By transition-state theory, at kT/h over the highest in free energy of the top and the two sides, with no tunnelling, diffusion or count of equivalent paths. Where two fragments meet, a constant is per site, and is to be multiplied by both coverages. The adsorbate's atoms vibrate harmonically on a rigid slab, with imaginary modes and those under 50 cm⁻¹ raised to that, which understates the entropy of what is loosely bound.", "°C": [200, 300, 400], "forward": {"rev-vdW-DF2_zero_point_change_to_the_top_eV": -0.01, "rev-vdW-DF2_prefactor_over_the_top_at_300_°C_per_s": "1.2e+12", "log10_rate_constant_per_s": {"rev-vdW-DF2": [7.1, 8.0, 8.6], "r²SCAN+rVV10": [6.8, 7.7, 8.4], "optB88-vdW": [7.0, 7.9, 8.5], "RPBE": [6.7, 7.7, 8.3], "range": [0.4, 0.3, 0.3], "range_without_RPBE": [0.3, 0.3, 0.2]}}, "backward": {"rev-vdW-DF2_zero_point_change_to_the_top_eV": -0.03, "rev-vdW-DF2_prefactor_over_the_top_at_300_°C_per_s": "1.6e+12", "log10_rate_constant_per_s": {"rev-vdW-DF2": [10.0, 10.4, 10.7], "r²SCAN+rVV10": [10.0, 10.4, 10.7], "optB88-vdW": [10.6, 10.9, 11.1], "RPBE": [5.0, 6.3, 7.2], "range": [5.6, 4.6, 3.9], "range_without_RPBE": [0.6, 0.5, 0.4]}}}, "in_rev-vdW-DF2": {"apart": {"Cu(CH3C(O)CHC(CH2)O)(acac)*": "Cu to 3 Cu; C to 1 Cu (×2); O to 1 Cu (×3)", "Cu(acac)*": "Cu to 3 Cu; O to 1 Cu", "CH3C(O)CHC(CH2)O*": "C to 1 Cu (×3); O to 2 Cu; O to 1 Cu"}, "along_the_path": {"before": {"eV_against_the_top_on_the_structures_mesh": -0.19, "parting_Cu1–O6_Å": 1.93, "bonded": "Cu to 3 Cu; C to 1 Cu (×2); O to 1 Cu"}, "top": {"eV_against_the_top_on_the_structures_mesh": 0.0, "parting_Cu1–O6_Å": 2.6, "bonded": "Cu to 3 Cu; C to 1 Cu (×3); O to 1 Cu (×2)"}, "after": {"eV_against_the_top_on_the_structures_mesh": -0.08, "parting_Cu1–O6_Å": 3.44, "bonded": "Cu to 3 Cu; C to 1 Cu (×4); O to 2 Cu; O to 1 Cu"}}, "at_the_top": {"bonds_to_the_slab_Å": {"Cu1–Cu(s)": [2.37, 2.43, 2.63], "C2–Cu(s)": [2.13], "C5–Cu(s)": [2.24], "O6–Cu(s)": [2.11], "C7–Cu(s)": [2.23], "O14–Cu(s)": [2.05]}, "own_bonds_Å": {"C2–C5": 1.42, "C5–O6": 1.33, "C5–C7": 1.47, "C7–C9": 1.43, "C9–C10": 1.51, "C9–O14": 1.28, "C15–C19": 1.51, "Cu1–O20": 2.02, "C19–O20": 1.27, "C19–C21": 1.44, "C21–C23": 1.44, "C23–C24": 1.51, "Cu1–O28": 2.04, "C23–O28": 1.27}, "bader_charge_e": -1.06, "bader_charges_e": {"Cu1": 0.56, "C2": -0.18, "C5": 0.58, "O6": -1.11, "C7": -0.16, "C9": 0.77, "C10": 0.0, "O14": -1.14, "C15": 0.0, "C19": 0.81, "O20": -1.12, "C21": -0.16, "C23": 0.82, "C24": -0.0, "O28": -1.13}, "work_function_eV": {"clean": 5.04, "with_it": 4.32}, "d_band_centre_of_the_bonded_atoms_when_clean_eV": -2.45, "largest_move_of_a_slab_atom_Å": 0.25, "wavenumbers_cm-1": "33i 34 57 64 71 73 89 94 99 104 117 131 136 148 150 165 199 209 210 215 231 249 254 278 375 384 387 408 521 525 538 546 598 603 628 650 741 792 806 848 877 902 903 932 974 979 987 991 994 995 999 1153 1165 1210 1236 1272 1332 1335 1338 1365 1374 1399 1402 1409 1410 1420 1423 1424 1435 1464 1524 2932 2933 2934 2991 2997 2999 3001 3026 3030 3033 3044 3051 3109", "structure_Å": "Cu1 0.00 0.00 1.87; C2 -4.92 0.46 2.06; H3 -5.70 1.11 2.44; H4 -5.00 -0.61 2.28; C5 -3.59 0.95 2.02; O6 -2.60 0.09 1.81; C7 -3.22 2.36 2.20; H8 -2.20 2.49 2.59; C9 -4.15 3.41 2.47; C10 -3.69 4.62 3.23; H11 -4.19 5.53 2.86; H12 -3.97 4.49 4.29; H13 -2.60 4.75 3.18; O14 -5.39 3.37 2.12; C15 3.77 -1.27 3.36; H16 4.73 -0.87 3.03; H17 3.76 -1.28 4.47; H18 3.65 -2.31 3.01; C19 2.61 -0.43 2.88; O20 1.48 -1.01 2.80; C21 2.85 0.96 2.61; H22 3.86 1.30 2.84; C23 1.82 1.94 2.88; C24 2.25 3.30 3.36; H25 2.29 3.28 4.46; H26 1.51 4.06 3.06; H27 3.24 3.58 2.99; O28 0.57 1.72 2.80; Cu(s) -0.53 -1.38 -0.06; Cu(s) -1.70 0.86 0.06; Cu(s) 0.75 0.96 -0.16; Cu(s) -4.55 0.89 0.00; Cu(s) -3.06 3.11 0.12; Cu(s) -5.75 3.17 0.11"}}, "notes": ["Whatever has over nine atoms other than H is in a wider cell than the rest. Each energy is taken against its own cell's clean slab."], "run_times": ["a search for a fragment's poses with the learned potential PET-MAD (128 atoms): 1,263 s on 16 vCPUs (Intel Xeon).", "a search for a step's saddles with the learned potential PET-MAD (128 atoms): 2,461 s on 16 vCPUs (Intel Xeon).", "rev-vdW-DF2 search for a saddle and its ends in our DFT code, with the learned potential PET-MAD choosing the steps, 2 runs (128 atoms): 861 to 1,901 s each on 16 vCPUs (AMD EPYC).", "rev-vdW-DF2 relaxation of a slab in our DFT code (100 atoms): 52 s on 16 vCPUs (AMD EPYC).", "rev-vdW-DF2 single point on a slab in our DFT code, with a search for lower electronic states, 3 runs (100 to 128 atoms): 39 to 812 s each on 16 vCPUs (AMD EPYC, Intel Xeon).", "r²SCAN+rVV10 single point on a slab in our DFT code, with a search for lower electronic states, 2 runs (100 to 128 atoms): 264 to 550 s each on 16 vCPUs (AMD EPYC).", "optB88-vdW single point on a slab in our DFT code, with a search for lower electronic states, 2 runs (100 to 128 atoms): 162 to 194 s each on 16 vCPUs (AMD EPYC, Intel Xeon).", "RPBE single point on a slab in our DFT code, with a search for lower electronic states, 2 runs (100 to 128 atoms): 118 to 192 s each on 16 vCPUs (Intel Xeon).", "searches for saddles and their ends with a learned potential, and not DFT (128 atoms): 31 s on one shared H100.", "rev-vdW-DF2 force constants of an adsorbate by finite differences in our DFT code, 5 runs (128 atoms): 927 to 5,211 s each on 16 vCPUs (AMD EPYC, Intel Xeon)."]}